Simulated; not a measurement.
{"formula": "RbLuSe4", "space_group": "P4/nbm", "property": "refractive index and optical absorption", "method": {"name": "r²SCAN+rVV10 by independent particles, moved to HSE06's gap, without excitons, local fields, phonons or spin–orbit coupling", "program": "dft", "known_error": "In our tests on 54 crystals with direct gaps over 1.2 eV, it missed the refractive index measured below the gap by 3% on average, while Abbe numbers were about a quarter too high, and absorption near the edge was often only half the measured."}, "notes": ["Local fields, which are strong in a molecule or a molecular ion, would lower the index most along its bonds, and can halve the birefringence.", "The onsets share the error of HSE06's gap. In our tests on 150 semiconductors to which it gave 1 to 4 eV, HSE06 missed the measured gap by 0.3 eV on average, and was up to about 1 eV too narrow in ionic ones."], "caution": "The crystal's structure or ground state is in some doubt; see the notes after the results.", "values": {"refractive_index_at_long_wavelengths": 2.62, "electronic_permittivity": 6.87, "refractive_index_at_589_nm": 2.91, "refractive_index_at_589_nm_by_polarisation": {"across c": 3.16, "along c": 2.34}, "birefringence_at_long_wavelengths": 0.589, "birefringence_at_589_nm": 0.829, "abbe_number": null, "onset_of_direct_absorption_at_1_per_μm_eV": 2.48, "onset_above_band_gap_eV": 1.35, "onset_of_direct_absorption_at_10_per_μm_eV": 2.73, "direct_absorption_at_589_nm_per_μm": 0, "efficiency_of_an_ideal_solar_cell_0.5_μm_thick_by_direct_absorption_percent": 5.0}, "structure": {"origin_choice": 2, "cell": {"a": 6.183, "c": 8.446}, "sites": [["Rb", "2a", 0.25, 0.25, 0], ["Lu", "2b", 0.25, 0.25, 0.5], ["Se", "8m", 0.1125, 0.8875, 0.303]], "relaxed_in": "r²SCAN+rVV10", "starting_structure": "a guess, made by putting other elements into a structure that a learned potential had relaxed, and scaling its cell"}, "ground_state": {"method": "r²SCAN+rVV10", "program": "dft", "energy_above_hull_meV_per_atom": 8, "magnetic_order": "none"}, "notes_on_the_results": {"notes": ["Every transition is moved up by 0.52 eV, which makes the least direct gap 2.07 eV, as in HSE06. The band gap in HSE06 is 1.13 eV, and without phonons nothing is absorbed between the two.", "The transition across r²SCAN+rVV10's least direct gap, at Γ, is forbidden or nearly so: its Kane energy 2|p|²/m is under 0.01 eV. The first transition at that point whose mean Kane energy is 1 eV or more lies 1.84 eV higher.", "Direct absorption that is under 1 per μm, but can still matter in a thick piece, begins at the least direct gap of 2.07 eV.", "Some polarisation reaches 1 per μm at 2.47 eV, and at 2.64 eV all of them do, a spread of 0.18 eV. By axis, it is first reached at 2.47 eV across c and 2.64 eV along c.", "Up to 9 eV, the mean ε₂, smoothed by 0.1 eV, has peaks of 4.8 at 3.2 eV, 11 at 4.3 eV, 9.7 at 4.8 eV and 7.4 at 6.9 eV.", "The mean index rises by 0.4747 from 656 to 486 nm, for an Abbe number of 4.0, which doesn't count, since the crystal absorbs at or near those wavelengths.", "Sunlight (AM1.5G) offers 43.2 mA/cm² above the band gap of 1.13 eV, of which a film 500 nm thick on a mirror, with no reflection at its front, absorbs 6.8 by direct transitions. With only the radiative loss of a perfect absorber with that gap, a film's efficiency would be 5.0%. With so indirect a gap a real film also absorbs with a phonon's help, as silicon does, and could be far more efficient.", "The remaining notes are on the crystal's structure and ground state.", "At its size, the gap in r²SCAN+rVV10 is typically 20 to 40% too narrow, by our tests, and can be under half the real one."]}, "run_times": {"this_property": ["HSE06 single point with band energies (12 atoms, 54 k-points, bands at 6 k-points): 60 s on 16 vCPUs (Intel Xeon).", "r²SCAN+rVV10 single point with independent-particle optics (12 atoms, 96 k-points, 48-point k-mesh for the optics, 167 bands, k·p interpolation between the k-points): 2.0 min on 4 vCPUs (Intel Xeon).", "r²SCAN+rVV10 single point with independent-particle optics (12 atoms, 96 k-points, 1 k-point for the optics, 32 empty bands): 57 s on 4 vCPUs (Intel Xeon).", "Together these used 28 vCPU-minutes."]}}